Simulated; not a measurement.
{"what": "The passage of one Ne atom from the gas through monolayer h-BN with a triangular 16-atom hole (ten B and six N) whose 12 rim atoms are replaced by O.", "series": ["Gases through monolayer h-BN with a triangular 16-atom hole (ten B and six N) whose 12 rim atoms are replaced by O (the gas changes)", "Ne through openings in monolayer h-BN (the opening changes)"], "method": "Plane-wave PAW DFT in VASP 6.6.1, with Gaussian smearing of 0.01 eV, and a correction of the energy for the cell's dipole. Structures, and every value that names no other method, are from r²SCAN+rVV10 on Γ alone, at its own lattice constant. Structures, paths and vibrations are on quicker settings (450 eV, coarser grids and softer datasets), and the values under energies are single points at 500 eV. At each minimum and top the next lower total moment was tried too. So was the next higher, if the free guest and the empty sheet have that much, if moments were opposed, or if the gap for turning a spin was under 1.2 eV. Where a low-lying state had two or more unpaired electrons on separate atoms, one start with those opposed was tried as well. The values of HSE06+D3(BJ), rev-vdW-DF2, RPBE+D3(0) are single points at those structures, from r²SCAN+rVV10's lowest spin state and any of another total within 0.4 eV, and not their own minima or saddles. D3 is added by the library dftd3, with no three-body term. The periodic cell is neutral, with one guest, and the sheet free-standing, with no substrate or field. Spin is collinear, with no spin–orbit coupling. Energies are static, with no zero-point or thermal terms, except where they say so.", "search": "The learned potential PET-MAD-S 1.6 proposed the structures. It relaxed the gas from 36 random places and turns within the sheet, each at a fixed height and within 4.0 Å of the defect's middle, and from ten above it. From 1 of the lowest of those in which the gas and the sheet stayed whole, it pulled the gas out to both sides, which gave 1 whole way through. r²SCAN+rVV10 followed the lowest from end to end, by our own optimiser: each image was relaxed across the path, with a spring to its proposed place, and the saddles of any highest humps were then converged with no spring. A saddle's order was tested only in the gas's own vibrations. Minima were relaxed in r²SCAN+rVV10 with every atom free and the cell fixed. No way was tried on which the gas comes out in pieces or changes atoms with the sheet, and reactions weren't searched for, so a lower route or minimum may exist.", "lab_check": "This kind missed four of its five marks against measurements, in r²SCAN+rVV10, one of them only for want of two rates. The barriers out of bilayer silica's cage for Ar, Kr and Xe are 1% under, 11% over and 22% over those that we infer from release temperatures on Ru (Zhong et al., Adv. Funct. Mater. 29, 1806583), so their rise from Ar to Xe is 57% too steep. Ten wells on graphene are 19% deeper in all than values scaled from graphite's, and neon's twice as deep. Three wells' heights are within 4%. Of twelve measured limits on rates through perfect sheets, ten are met, and for two we have no rate. We found no measured barrier for a known vacancy, boundary or hole, so those are unchecked.", "known_errors": "The search can miss a lower path or minimum. Eight random cases were searched again, harder and from another seed: seven gave the same within 2 meV, and one a top 16% higher. In cells 1.8 times as large, three cases on graphene and h-BN had tops and wells within 7%. The other functionals are at the main one's lattice constant, so part of their spread is strain. In graphene and h-BN, RPBE gains about 0.8 eV for each Å by which the sheet's bonds lengthen in all, which can be most of a low barrier, and rev-vdW-DF2 a third of that. On the chalcogenides that turns the relaxations' noise into up to 0.01 eV, or all of helium's well. ", "definitions": "Energies count from the free, relaxed gas and the empty sheet, unless they say otherwise. The path runs from above the sheet to below it. A height is that of the gas's centre of mass over the sheet's middle plane, as that lies about the opening. A well is a minimum in which the gas is whole, and none of its atoms lies within 1.2 times their covalent radii's sum of one of the sheet's. A minimum that fails that test counts as bonded, but for a noble gas's. The energy that is simply called the well's is that of the lowest before the path's first hump, or where the faces are alike or, as here, a flat sheet buckles by under 0.3 Å, of any deeper one after its last, whose mirror image would come first. One within the opening is any between the first and last humps, and can lie outside the sheet. The contacts are the shortest, and the tightest for the atoms' covalent radii, and needn't be whole shells. An element's widening is the mean move, away from the gas and within the sheet's plane, of its atom that is nearest to the gas and any up to 0.3 Å further.", "empty_sheet": {"cell": "B54O12N46", "lattice_constant_A": 2.498, "faces_are_alike": false, "widest_straight_channel_radius_to_the_nuclei_A": 3.88, "buckling_A": 0.17, "cell_moment_muB": 0, "gap_between_the_cells_levels_at_Γ_eV": {"r²SCAN+rVV10": 5.56, "HSE06+D3(BJ)": 6.05}, "about": "This is the lowest form that was found from starts near the plain cut. One whose atoms have hopped to other sites could be lower.", "largest_move_as_the_opening_relaxed_A": 0.14}, "free_gas": {"moment_muB": 0}, "outcome": "In r²SCAN+rVV10 the path's images show no hump of over 0.02 eV, so no saddle was climbed.", "energies": {"well_over_the_free_gas_eV": {"r²SCAN+rVV10": -0.055, "rev-vdW-DF2": -0.034, "RPBE+D3(0)": -0.042}}, "well": {"height_A": 1.84, "from_the_axis_A": 2.96, "closest_contacts_A": ["Ne to O 3.08", "Ne to O 3.11", "Ne to O 3.15", "Ne to B 3.38", "Ne to O 3.21", "Ne to B 3.43"], "bader_charge_e": -0.01, "largest_move_of_a_sheet_atom_A": 0.05, "cell_moment_muB": 0, "gap_between_the_cells_levels_at_Γ_eV": {"r²SCAN+rVV10": 5.56, "HSE06+D3(BJ)": 6.05}}, "path": {"about": "In r²SCAN+rVV10 on the quicker settings, with the smearing's entropy. Here energies count from the first image, in which the gas is already near the sheet, at about -0.01 eV from the free gas. The images include the saddles that were climbed. The others are only roughly relaxed, on springs, and can lie a few per cent over those. Of two humps that mirror each other only one was climbed.", "images_height_A": [3.02, 2.47, 1.92, 1.37, 0.82, 0.27, -0.28, -0.83, -1.38, -1.93, -2.48, -3.03], "images_eV": [0.0, -0.01, -0.01, -0.02, -0.02, -0.02, -0.02, -0.02, -0.02, -0.01, -0.01, 0.0]}, "structures": {"about": "Cartesian positions in Å, from r²SCAN+rVV10, of the guest and then of 30 of the sheet's atoms about its way.", "cell": [[19.986, 0.0, 0.0], [-9.993, 17.309, 0.0], [0.0, 0.0, 14.0]], "empty": ["B -2.45 4.35 -0.03", "O -1.22 3.69 -0.04", "B 2.54 -4.30 -0.05", "O 2.58 -2.90 -0.06", "O 3.81 -0.78 -0.06", "B 0.00 4.35 -0.02", "O 1.22 3.69 -0.04", "N 0.00 5.79 0.02", "B 3.76 -2.17 -0.04", "N 5.01 -2.89 0.01", "B 4.99 -0.05 -0.04", "N 6.25 -0.75 0.00", "O 5.03 1.33 -0.06", "B 2.45 4.35 -0.03", "O 3.66 3.69 -0.05", "B 1.24 6.51 0.03", "N 2.48 5.79 0.00", "B 6.26 -2.18 0.02", "B 7.49 -0.01 0.00", "B 6.19 2.09 -0.05", "N 7.48 1.43 -0.03", "B 4.91 4.31 -0.05", "N 6.16 3.56 -0.05", "B 3.74 6.50 0.00", "N 4.98 5.76 -0.03", "O -3.81 -0.78 -0.04", "B -3.76 -2.17 -0.02", "O -2.58 -2.90 -0.04", "O -3.66 3.69 -0.05", "O 1.36 -5.02 -0.07"], "well": ["Ne 2.58 1.45 1.79", "B -2.45 4.35 -0.04", "O -1.22 3.69 -0.06", "B 2.54 -4.30 -0.05", "O 2.58 -2.90 -0.07", "O 3.81 -0.78 -0.07", "B 0.00 4.35 -0.03", "O 1.22 3.69 -0.06", "N 0.00 5.79 0.03", "B 3.76 -2.17 -0.04", "N 5.01 -2.90 0.02", "B 4.99 -0.05 -0.05", "N 6.25 -0.75 0.01", "O 5.03 1.33 -0.08", "B 2.45 4.35 -0.04", "O 3.66 3.69 -0.07", "B 1.24 6.51 0.05", "N 2.48 5.79 0.01", "B 6.26 -2.18 0.04", "B 7.49 -0.01 0.01", "B 6.19 2.09 -0.06", "N 7.48 1.43 -0.03", "B 4.91 4.31 -0.06", "N 6.16 3.56 -0.07", "B 3.74 6.50 0.01", "N 4.98 5.76 -0.03", "O -3.81 -0.78 -0.07", "B -3.76 -2.17 -0.04", "O -2.58 -2.90 -0.07", "O -3.66 3.69 -0.07", "O 1.37 -5.02 -0.08"]}, "run_times": ["r²SCAN+rVV10 relaxations of the perfect sheet's unit in VASP, at eight lattice constants (2 atoms): 412 s on 8 vCPUs (AMD EPYC).", "starting structures, relaxed by the learned potential PET-MAD-S 1.6, 2 runs (112 atoms): 98 to 314 s each on 4 vCPUs (AMD EPYC).", "r²SCAN+rVV10 relaxation in VASP, with any trials of other spin states, 6 runs (112 to 113 atoms): 2,691 to 11,978 s each on 16 vCPUs (AMD EPYC, Intel Xeon).", "a search for resting places and paths, by the learned potential PET-MAD-S 1.6 (113 atoms): 280 s on 8 vCPUs (AMD EPYC).", "r²SCAN+rVV10 relaxation of one image across its path, in VASP, 12 runs (113 atoms): 272 to 703 s each on 16 vCPUs (AMD EPYC, Intel Xeon).", "single points in VASP, with any trials of other spin states, by r²SCAN+rVV10, rev-vdW-DF2, RPBE+D3(0), 2 runs (112 to 113 atoms): 1,114 to 3,114 s each on 16 vCPUs (AMD EPYC).", "single points in VASP, with any trials of other spin states, by r²SCAN+rVV10, HSE06+D3(BJ), 2 runs (112 to 113 atoms): 1,352 to 1,453 s each on 32 vCPUs (AMD EPYC, Intel Xeon).", "single points in VASP, with any trials of other spin states, by r²SCAN+rVV10, rev-vdW-DF2, RPBE+D3(0) (1 atoms): 255 s on 8 vCPUs (Intel Xeon).", "single points in VASP, with any trials of other spin states, by r²SCAN+rVV10, HSE06+D3(BJ) (1 atoms): 166 s on 8 vCPUs (Intel Xeon).", "single points in VASP, with any trials of other spin states, by r²SCAN+rVV10 (1 atoms): 58 s on 8 vCPUs (AMD EPYC)."]}